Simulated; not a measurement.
{"formula": "AgPdO2", "space_group": "P2/m", "property": "effective masses", "method": {"name": "r²SCAN without spin–orbit coupling or phonons, as the bare bands' conductivity masses, averaged over each edge's carriers at 300 K", "program": "The DFT code and BoltzTraP2 26.3.1"}, "notes": ["A carrier's mass is the harmonic mean over directions.", "The distance to the next band is the least at one k-point, among the states within 0.1 eV of the edge.", "Coordinates of k are in the reciprocal axes of the conventional cell.", "The remaining notes are on the crystal's structure and ground state.", "r²SCAN puts Cu's and Ag's filled d levels too high, so such a compound's gap is typically 0.8 to 1.5 eV too narrow, and can close."], "caution": "Some of these results are doubtful; see the notes after them.", "values": {"electron_mass_mₑ": 0.68, "electron_masses_by_direction_mₑ": {"along b": 0.42, "at 12° from [101]": 0.59, "at 10° from [10−1]": 3.4}, "electron_density_of_states_mass_mₑ": 2.0, "effective_density_of_conduction_states_at_300_K_per_cm3": 7.2e+19, "conduction_bottom_at": "near k = (0.46, 0.29, 0.05)", "distance_to_the_next_conduction_band_eV": 0.88, "hole_mass_mₑ": 1.4, "hole_masses_by_direction_mₑ": {"along b": 0.88, "at 9° from the normal to the bc plane": 1.4, "at 9° from c": 2.7}, "hole_density_of_states_mass_mₑ": 2.1, "effective_density_of_valence_states_at_300_K_per_cm3": 7.6e+19, "valence_top_at": "zone-boundary point k = (0.5, 0.5, 0)", "distance_to_the_next_valence_band_eV": 0.33}, "structure": {"cell": {"a": 6.205, "b": 3.021, "c": 6.338, "beta": 117.28}, "sites": [["Ag", "1a", 0, 0, 0], ["Ag", "1c", 0, 0, 0.5], ["Pd", "1d", 0.5, 0, 0], ["Pd", "1h", 0.5, 0.5, 0.5], ["O", "2m", 0.2626, 0, 0.3585], ["O", "2n", 0.4025, 0.5, 0.7635]], "relaxed_in": "r²SCAN", "starting_structure": "a calculated one from the Materials Project"}, "ground_state": {"method": "r²SCAN", "program": "dft", "energy_above_hull_meV_per_atom": 0, "magnetic_order": "none"}, "notes_on_the_results": {"notes": ["HSE06 puts the valence top at Γ, so the holes' masses may differ from these.", "The gap of these bands, 0.25 eV, is well under HSE06's with spin–orbit coupling, 1.24, so their edges may be other states than the real ones, or have other shapes.", "The remaining notes are on the crystal's structure and ground state.", "Learned potentials relaxed some other structures of this formula and put them higher, and DFT didn't calculate them, so one may still be lower."], "on_the_method": {"known_error": "These bands' gap is far from HSE06's, which our tests don't cover, and a light band's mass can then be off by a factor of two or more."}}, "run_times": {"this_property": ["r²SCAN single point with band energies, 2 runs (8 atoms, 200 k-points): 11 s (bands at 1 k-point) and 17 s (bands at 144 k-points) on 4 vCPUs (AMD EPYC).", "r²SCAN single point with band energies, 4 runs (8 atoms, 200 k-points): from 7 s (bands at 253 k-points) to 10 s (bands at 320 k-points) on 16 vCPUs (AMD EPYC), summing to 34 s.", "BoltzTraP2, band interpolation and Boltzmann transport (8 atoms, 3 bands, 645 irreducible k-points): 9 s on 4 vCPUs (AMD EPYC).", "Together these used 12 vCPU-minutes."]}}